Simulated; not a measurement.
{"formula": "Mn2Hg5", "space_group": "P4/mbm", "property": "optical response and colour of a metal", "method": {"name": "r²SCAN", "program": "dft", "known_error": "In our tests on 21 metals, its reflectance near 633 nm missed the measured one by 4 percentage points in the median, but by 19 to 28 in copper, TiN and AuAl₂, and in an earlier test by 38 in VN."}, "notes": ["The spectrum is that of independent particles, without local fields or spin–orbit coupling. The free electrons' damping isn't calculated, but taken as 0.1 eV. The transitions between bands are smeared by 0.1 eV, and their lifetimes, which would smooth peaks and dips, are left out.", "A reflectance is a flat surface's at normal incidence, and the colour is that of its mirror reflection in daylight. They and ε are means over polarisations. The film is free-standing and has that mean ε, and the sunlight is AM1.5G. The sphere is far smaller than the wavelength, and a value for a range is a mean over photon energy.", "These are the figures of the magnetic order that is given, and can change much with that order. The plasma energy and colour can be far off if the moments are false.", "The lowest plasmon is taken as the first energy at which ε₁ rises through zero with an ε₂ under 2, or under 5 if that zero is sharp. The strongest peak of energy loss can lie far higher.", "The remaining notes are on the crystal's structure and ground state.", "r²SCAN can give a metal moments that are too large, or that the real one lacks, and can choose the wrong order."], "structure": {"cell": {"a": 9.846, "c": 3.024}, "sites": [["Mn", "4g", 0.1798, 0.6798, 0], ["Hg", "2c", 0, 0.5, 0.5], ["Hg", "8j", 0.0638, 0.2038, 0.5]], "relaxed_in": "r²SCAN", "starting_structure": "a measured one from the Crystallography Open Database"}, "values": {"unscreened_plasma_energy_of_free_electrons_eV": 4.28, "least_unscreened_plasma_energy_over_polarisations_eV": 3.42, "polarisation_of_plasmon_and_onset": "along c", "lowest_plasmon_eV": 7.58, "interband_onset_eV": null, "reflectance_percent": {"450 nm": 68, "550 nm": 69, "633 nm": 68, "650 nm": 67}, "permittivity_at_633_nm": {"ε1": -13, "ε2": 28}, "interband_ε2": {"0.5 eV": 113, "0.75 eV": 60, "1 eV": 50, "1.25 eV": 43, "1.5 eV": 34, "2 eV": 27, "3 eV": 13, "5 eV": 3.8}, "plasmonic_quality_−ε1/ε2_at_633_nm": 0.46, "colour_CIELAB": {"L*": 86, "a*": -1, "b*": 1, "C*": 2}, "sunlight_absorbed_by_an_opaque_piece_percent": 29, "daylight_through_a_10_nm_film_percent": 16, "width_of_hyperbolic_range_eV": 0.0, "absorption_of_a_small_sphere_in_water_um2_per_um3": {"400 to 700 nm": 12, "700 to 1350 nm": 3.3}, "mean_interband_ε2_from_800_to_2500_nm": 55}, "ground_state": {"method": "r²SCAN", "program": "dft", "energy_above_hull_meV_per_atom": 26, "magnetic_order": "antiferromagnetic"}, "notes_on_the_results": {"notes": ["The free electrons' plasma energy is 4.28 eV (3.4 across c and 5.6 along c). The plasmon is given for light polarised along c, where the crystal conducts best. With the transitions between bands, the lowest plasmon lies at 7.58 eV, where that polarisation's ε₁ rises through zero and ε₂, with the free electrons' part, is 1.7. By axis, the lowest plasmons are: none under 8 eV (a zero at 0.93 eV is too damped) across c and 7.58 eV along c.", "For light polarised along c, the ε₂ of the transitions between bands is already over 1 at 0.3 eV, the lowest energy that is looked at, so no onset is given. A clear window, in which it stays under 1 just above the plasmon, is looked for only where the plasmon lies under 5 eV.", "At 633 nm, by axis, ε is −16 + 33i across c and −7.0 + 19i along c. Depending on the polarisation, it reflects 71% across c and 61% along c, a contrast of 10 points.", "The absorption of a small sphere of it in water has no strong, clear peak between 0.5 and 5 eV, but rises to 135 μm² per μm³ by 5 eV. The sphere's plasmon needs ε₁ near −3.5 and a small ε₂.", "From 7.58 eV to 7.98 eV, ε₁ is negative for one polarisation and positive for another, and that is the widest of several such stretches. But to count as hyperbolic it has to be larger in size than ε₂ in both, and no such range is 0.05 eV wide. Within that stretch it comes nearest at 7.84 eV, where ε is −0.27 + 1.7i across c and 0.23 + 2.2i along c."]}, "run_times": {"this_property": ["r²SCAN single point with independent-particle optics (28 atoms, 144 k-points, 36-point k-mesh for the optics, 472 bands, k·p interpolation between the k-points, spin-polarised): 5.8 min on 16 vCPUs (Intel Xeon)."]}}